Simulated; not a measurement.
{"formula": "KHTeOF4", "space_group": "P2_1", "property": "spin–orbit splittings at the band edges", "method": {"name": "r²SCAN with spin–orbit coupling", "program": "dft", "known_error": "In our tests on 11 semiconductors with no atom heavier than tellurium, r²SCAN's split-off energies were typically 5% under the measured ones (in Carrier and Wei, arXiv:cond-mat/0403409), while its gaps are usually too narrow, and its spin splittings have had only one test against measurement (Sakano et al., arXiv:1205.3005)."}, "notes": ["The bands, and so the gap, were made self-consistent with spin–orbit coupling, with no atom moved.", "Coordinates of k are in the reciprocal axes of the conventional cell.", "The remaining notes are on the crystal's structure and ground state.", "The gap of a halide in r²SCAN is typically 25 to 35% too narrow, by our tests."], "caution": "The crystal's structure or ground state is in some doubt; see the notes after the results.", "values": {"r²SCAN_gap_without_the_coupling_eV": 5.83, "r²SCAN_gap_with_the_coupling_eV": 5.74, "valence_top_at": "near k = (0.5, 0.46, 0)", "conduction_bottom_at": "near k = (0, 0.12, 0.5)", "valence_spin_splitting_meV": 5, "valence_spin_splitting_coefficient_α_eV_Å": 0.06, "conduction_spin_splitting_meV": 27, "conduction_spin_splitting_coefficient_α_eV_Å": 0.13}, "structure": {"cell": {"a": 4.965, "b": 6.824, "c": 7.575, "beta": 105.94}, "sites": [["K", "2a", 0.1686, 0, 0.2911], ["H", "2a", 0.25, 0.4582, 0.3713], ["Te", "2a", 0.4436, 0.9358, 0.8294], ["O", "2a", 0.4304, 0.393, 0.3844], ["F", "2a", 0.0866, 0.0158, 0.6321], ["F", "2a", 0.1722, 0.3418, 0.0387], ["F", "2a", 0.3389, 0.6509, 0.7809], ["F", "2a", 0.4009, 0.7038, 0.179]], "relaxed_in": "r²SCAN", "starting_structure": "a calculated one from the Materials Project"}, "ground_state": {"method": "r²SCAN", "program": "dft", "energy_above_hull_meV_per_atom": 0, "magnetic_order": "none"}, "notes_on_the_results": {"notes": ["Without the coupling, neither edge is a threefold level that lies clear of the other bands, so no split-off energy is given.", "Spins at the valence edge: the band's two branches lie 4.9 meV apart. The edge lies 0.038 Å⁻¹ from the zone-boundary point k = (0.5, 0.5, 0), where time reversal makes them meet, and 1.8 meV higher than the band there. Near that point they part by 2αk, with a linear coefficient α of 0.06 eV Å along [0 1 0] and next to nothing across it. The spins keep mostly to one axis, along [0 1 0]. Their component along it makes up 100% of their squared length, with each direction of k weighted by its splitting squared. Rashba's pattern makes up 0% of the spins' squared length, with the same weights.", "Spins at the conduction edge: the band's two branches lie 27 meV apart. The edge lies 0.115 Å⁻¹ from the zone-boundary point k = (0, 0, 0.5), where time reversal makes them meet, and 9.5 meV lower than the band there. Near that point they part by 2αk, with a linear coefficient α of 0.13 eV Å roughly across [3 0 1] and next to nothing along it. The spins mix Rashba's pattern with a radial one. Their component along any one axis makes up at most 55% of their squared length, with each direction of k weighted by its splitting squared. Rashba's pattern makes up 19% of the spins' squared length, with the same weights.", "The remaining notes are on the crystal's structure and ground state.", "The crystal's relaxation moved far from the starting structure."]}, "run_times": {"this_property": ["r²SCAN+SOC single point with band energies (16 atoms, 40 k-points, with a search for the band edges over many further k-points): 53 s on 16 vCPUs (AMD EPYC)."]}}